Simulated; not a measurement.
{"formula": "Na2Tl2IrO6", "space_group": "C2/m", "property": "orbital make-up of the electronic states", "method": {"name": "r²SCAN, with Löwdin's projections of the states", "program": "our DFT code", "known_error": "In our tests on 61 crystals, our DFT code and VASP agreed within 0.05 eV on a centre and 1 point on a share nine times in ten, but another choice of orbitals often changes a share by 10 to 60% of itself, and typically moves a centre by 0.1 eV, or by 0.3 for an early metal's d and 0.7 for a metal's p."}, "notes": ["Our DFT code projects the states on free atoms' orbitals, made orthogonal by Löwdin's method, and our own script averages over energy, so counts and shares are approximate.", "A shell's centre is the mean energy of the middle 80% of its filled states, over all its element's atoms, and its marks are the means around their 10% and 90% points. Its count includes its share of the bonds, so a formally empty shell has one too.", "What a shell has below the lowest energy that is counted, as in the 2s bands of N, O and F, is left out, so its count can be short.", "Energies are from the Fermi level, and states are counted down to −12 eV, or −17 for Tl 6s. A shell may have gaps between its marks, so its centre is a mean and needn't be a level. Weight in a distant band can pull a mark far out, and the centre too.", "Densities of states are of both spins, and are converged to about 5%, except beside narrow peaks and in dips. Those at the Fermi level are averaged over about 0.1 eV, so beside a steep edge they take in its tail.", "The rest of the states lies in shells that aren't named, such as most elements' outer s, or in no orbital, as between the atoms. Most metals' empty p shells aren't projected on, so their neighbours' counts and shares take in part of that weight.", "These states are calculated without spin–orbit coupling, which would split Ir 5d and Tl 6p.", "The remaining notes are on the crystal's structure and ground state.", "Without a U, r²SCAN can turn an insulating oxide or halide with moments into a metal.", "The magnetic orders were compared without spin–orbit coupling, which is strong on Ir, and can change which is lowest.", "r²SCAN can give a metal moments that are too large, or that the real one lacks, and can choose the wrong order."], "caution": "The crystal's structure or ground state is in some doubt; see the notes after the results.", "values": {"filled_shells": {"Tl 6s": {"electrons_per_atom": 1.0, "centre_eV": -5.56, "lower_mark_eV": -7.4, "upper_mark_eV": -1.2}, "Tl 6p": {"electrons_per_atom": 0.7, "centre_eV": -4.39, "lower_mark_eV": -6.7, "upper_mark_eV": -1.5}, "Ir 5d": {"electrons_per_atom": 6.5, "centre_eV": -3.84, "lower_mark_eV": -6.7, "upper_mark_eV": -0.4}, "O 2p": {"electrons_per_atom": 4.9, "centre_eV": -3.68, "lower_mark_eV": -6.5, "upper_mark_eV": -1.7}}, "states_at_the_fermi_level_per_eV_per_atom": 0.25, "mean_states_per_eV_per_atom_in_ranges_from_the_fermi_level": {"−1.5 to 0 eV": 0.27, "−0.3 to 0 eV": 0.18, "0 to 0.3 eV": 0.26, "0 to 1.5 eV": 0.1}, "shares_at_the_fermi_level_percent": {"Ir 5d": 58, "O 2p": 35, "Tl 6p": 4, "Tl 6s": 1, "the rest": 2}, "states_at_the_fermi_level_per_eV_per_atom_of_its_element": {"Tl 6s": 0.017, "Tl 6p": 0.059, "Ir 5d": 1.6, "O 2p": 0.16}}, "structure": {"cell": {"a": 5.891, "b": 9.843, "c": 5.689, "beta": 108.83}, "sites": [["Na", "4g", 0, 0.1608, 0], ["Tl", "4h", 0, 0.3373, 0.5], ["Ir", "2c", 0, 0, 0.5], ["O", "4i", 0.2174, 0, 0.2988], ["O", "8j", 0.2029, 0.1468, 0.702]], "relaxed_in": "r²SCAN", "starting_structure": "a calculated one from the Alexandria database"}, "ground_state": {"method": "r²SCAN", "program": "our DFT code", "energy_above_hull_meV_per_atom": 37, "magnetic_order": "ferromagnetic", "kind_of_order_is_decided_in_this_method": false}, "notes_on_the_results": {"notes": ["Within 1.5 eV of the Fermi level the density of states, per eV and atom and averaged over about 0.1 eV, is highest (0.55) at −0.45 eV. It stays above half of that from −0.62 to −0.33 eV. Within 1.5 eV of the Fermi level it is lowest (0.004) at +0.55 eV.", "The remaining notes are on the crystal's structure and ground state.", "The magnetic order is undecided, since the lowest states are too close to rank with confidence."]}, "run_times": {"this_property": ["Our DFT code, r²SCAN single point with density of states (11 atoms, 448 k-points, 2,352-point k-mesh for the density of states, spin-polarised): 2.1 min on 16 vCPUs (Intel Xeon)."]}}